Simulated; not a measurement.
{"layers_of": "tmeda", "formula": "C6H16N2", "series": "Only the coverage changes.", "abbreviations": {"tmeda": "tetramethylethylenediamine, C6H16N2"}, "face": "Ni₂Al₃(10-11)", "about": "Part of a network of reactions for the thermal atomic layer deposition of Ni2Al3 on itself. The slab was cut from the crystal at rev-vdW-DF2's lattice (a = 4.023, c = 4.895 Å), and is 8.5 Å thick, with its lowest 56% of atoms held and Al outermost. In rev-vdW-DF2 it had the lowest surface energy of 27 endings of 9 low-index faces that aren't polar, each in its smallest cell, at chemical potentials midway between those of the film's equilibria with its two neighbouring solids. In rev-vdW-DF2's tests of this slab with Cl, CO and an adatom, a finer k-mesh than the energies' moved an energy of adsorption by up to 0.01 eV (0.9%), a wider cell (where the site was the same) by 0.01 eV (0.9%), and more held layers by 0.04 eV (2.9%), where the percentages are of those energies' mean size.", "method": "Plane-wave PAW DFT in our DFT code. rev-vdW-DF2 made the structures and vibrations, from starts that learned potentials proposed, and r²SCAN+rVV10, optB88-vdW and RPBE are single points on those structures. optB88-vdW is close kin to rev-vdW-DF2, so their agreement shows little. RPBE has no dispersion, so it binds large fragments too weakly, to the slab and to each other. A star marks what is adsorbed. Energies are electronic, with no zero-point energy unless they say so. PET-MAD ran with D3 dispersion. The slab is Al96Ni48, with its lowest 80 atoms held, in a cell of 1.93 nm² by 30 Å, with a dipole correction. Its k-mesh is 2×2 shifted for structures and 3×3 for energies, which are extrapolated from a Gaussian smearing of 0.2 eV. Each energy had a search for lower electronic states. rev-vdW-DF2's also tested for a magnet, and the other methods have spin only where it found one. Each layer is the lowest that was found with every copy whole and touching the slab, and with no atom of the slab over about 1.8 Å from its site. It has to repeat with the cell, so an order that doesn't fit is missed. Copies may not come within bonding distance, of about 1.25 single bonds, except by metal, Si or B atoms, or as bare P. Nothing here tests a layer against breaking up, or against a compound of the film. The cell holds only a few copies, and some counts can't pack evenly in it. So where the binding jumps, and by how much, depends on the cell as well as on the ligand. ", "known_errors": ["Against 9 binding energies of H, O and small molecules on Ru, Rh and Ir, derived from measurements, the mean absolute error was 0.33 eV (29% of the mean size) in rev-vdW-DF2, 0.49 (43%) in r²SCAN+rVV10, 0.33 (29%) in optB88-vdW and 0.29 (25%) in RPBE. In rev-vdW-DF2, all of them were too strong. RPBE's error is mostly that of NH₃ and two alkanes, which it binds too weakly or not at all. In rev-vdW-DF2, 7 differences between them of over 0.2 eV (0.61 on average) were 25% off, and 100% had the right sign. So rev-vdW-DF2 missed our pass mark (0.2 eV and 25%, with differences under 50% off and 85% right in sign). Trends between faces are barely tested. No measured case had a halogen, a precursor or a large ligand, or was on Mo or a compound.", "Against the 7 densest layers seen in vacuum on Ru and Rh, the mean absolute error was 0.10 of a layer (17% of the mean size) in rev-vdW-DF2, 0.14 (23%) in r²SCAN+rVV10, 0.10 (17%) in optB88-vdW and 0.08 (14%) in RPBE. Ours end where one more molecule binds by under 30 kT, partly at assumed temperatures, and Cl's and Br's were 56% and 31% too dense in rev-vdW-DF2, though slow sticking may limit the measured ones. Against 2 measured falls of binding with coverage on Ru, the mean absolute error was 0.18 eV (41% of the mean size) in rev-vdW-DF2, 0.15 (34%) in r²SCAN+rVV10, 0.18 (40%) in optB88-vdW and 0.07 (16%) in RPBE. So rev-vdW-DF2 met our pass mark (20% in the layers, and 0.2 eV and 50% in the falls). No measured case was of a large ligand, or on Mo or a compound.", "For 42 random fragments and faces, a search twice as long from another seed differed by 0.010 eV a copy on average over 216 counts (4% of their mean change with coverage), and 0.24 at worst, where no atom of the slab had moved by over 0.8 Å. Where one had, it was 0.037 eV a copy on average over 69 counts (11% of their mean change with coverage), and 0.23 at worst.", "In 54 random cases with no spin in the narrower cells, VASP's r²SCAN+rVV10 gave the changes in a copy's mean energy with coverage within 0.011 eV of this program's on average (2.4% of their mean size), and 0.05 eV at worst."], "search": "At each count the learned potential PET-MAD began 80 to 96 relaxations, of ordered and random arrangements and of changes to the lowest. Another learned potential also ranked the lowest, with short anneals. DFT relaxed up to 5 of each count, and a lower one may exist.", "reaction": "tmeda(g) → tmeda*", "how_to_read": "A further copy's energy is the mean for those added since the row before. Structures have z from the clean slab's highest atom, and leave out H. Distances between copies leave out H.", "clean_face_in_rev-vdW-DF2": {"sides_Å": [[14.46, 0.0], [-5.51, 13.37]], "repeats_of_its_smallest_cell": 8, "work_function_eV": 3.88, "highest_atoms_Å": "Ni 13.11 0.91 -1.29; Ni 7.00 2.58 -1.29; Ni 0.88 4.25 -1.29; Ni 9.23 5.92 -1.29; Ni 3.12 7.59 -1.29; Ni -2.99 9.26 -1.28; Ni 5.36 10.94 -1.29; Ni -0.75 12.61 -1.29; Ni 9.63 3.23 -1.21; Ni 3.52 4.90 -1.21; Ni -2.59 6.58 -1.21; Ni 5.76 8.25 -1.21; Ni -0.35 9.92 -1.21; Ni 8.00 11.59 -1.21; Ni 1.89 13.26 -1.21; Ni 1.28 1.56 -1.21; Al 11.39 2.06 0.00; Al 5.28 3.73 0.00; Al -0.84 5.39 0.00; Al 7.52 7.07 0.00; Al 1.41 8.75 0.00; Al 9.76 10.42 0.00; Al 3.64 12.09 0.00; Al 3.04 0.38 0.00; Al 11.02 4.72 -0.05; Al 4.92 6.39 -0.05; Al -1.19 8.06 -0.06; Al 7.16 9.73 -0.06; Al 1.04 11.41 -0.05; Al -5.07 13.08 -0.05; Al 8.79 1.38 -0.06; Al 2.68 3.05 -0.06; Al -0.49 2.75 0.00; Al 7.86 4.42 -0.01; Al 1.74 6.10 -0.01; Al 10.09 7.77 -0.01; Al 3.98 9.44 -0.01; Al -2.13 11.11 0.00; Al 6.22 12.78 -0.01; Al 5.61 1.08 -0.01"}, "layers": [{"copies": 1, "per_nm²": 0.5, "each_further_copy_eV": {"rev-vdW-DF2": -1.71, "r²SCAN+rVV10": -1.83, "optB88-vdW": -1.77, "RPBE": -0.25, "range": "1.58 eV, 114% of their mean size (0.12 eV without RPBE)", "signs": "agree"}, "in_rev-vdW-DF2": {"copies_by_their_bonds": {"N to 1 Al (×2)": 1}, "bonds_to_the_slab_Å": {"N–Al": "2.25 to 2.26"}, "mean_bader_charge_e": -0.3, "work_function_eV": 2.91, "largest_move_of_a_slab_atom_Å": 0.33, "structure_Å": "C 7.74 9.03 3.14; N 6.91 10.04 2.43; C 5.49 9.78 2.81; C 7.23 11.43 2.89; C 8.72 11.76 2.96; N 9.09 13.13 2.47; C 8.18 14.16 3.03; C 10.45 13.41 2.99"}}, {"copies": 2, "per_nm²": 1.0, "each_further_copy_eV": {"rev-vdW-DF2": -1.51, "r²SCAN+rVV10": -1.6, "optB88-vdW": -1.61, "RPBE": 0.11, "range": "1.72 eV, 142% of their mean size (0.10 eV without RPBE)", "signs": "differ, but only by RPBE's"}, "mean_of_all_copies_eV": {"rev-vdW-DF2": -1.61, "r²SCAN+rVV10": -1.71, "optB88-vdW": -1.69, "RPBE": -0.07}, "in_rev-vdW-DF2": {"copies_by_their_bonds": {"N to 1 Al (×2)": 2}, "bonds_to_the_slab_Å": {"N–Al": "2.28 to 2.29"}, "to_the_nearest_other_copy_Å": "3.81", "mean_bader_charge_e": -0.35, "work_function_eV": 2.27, "largest_move_of_a_slab_atom_Å": 0.35, "structure_Å": "C 5.49 5.71 3.15; N 4.66 6.70 2.43; C 3.25 6.43 2.80; C 4.97 8.09 2.88; C 6.46 8.43 2.95; N 6.82 9.80 2.47; C 5.90 10.83 3.03; C 8.18 10.10 3.00; C 9.40 0.69 3.15; N 8.56 1.69 2.44; C 7.15 1.41 2.81; C 8.87 3.07 2.89; C 10.35 3.42 2.97; N 10.70 4.80 2.49; C 9.78 5.81 3.06; C 12.06 5.10 3.00"}}, {"copies": 3, "per_nm²": 1.6, "each_further_copy_eV": {"rev-vdW-DF2": -1.07, "r²SCAN+rVV10": -1.16, "optB88-vdW": -1.2, "RPBE": 0.66, "range": "1.86 eV, 182% of their mean size (0.13 eV without RPBE)", "signs": "differ, but only by RPBE's"}, "mean_of_all_copies_eV": {"rev-vdW-DF2": -1.43, "r²SCAN+rVV10": -1.53, "optB88-vdW": -1.53, "RPBE": 0.17}, "in_rev-vdW-DF2": {"copies_by_their_bonds": {"N to 1 Al (×2)": 3}, "bonds_to_the_slab_Å": {"N–Al": "2.29 to 2.37"}, "to_the_nearest_other_copy_Å": "3.35 to 3.90", "mean_bader_charge_e": -0.38, "work_function_eV": 1.84, "largest_move_of_a_slab_atom_Å": 0.31, "structure_Å": "C 3.32 2.40 3.18; N 2.45 3.36 2.47; C 1.05 3.04 2.84; C 2.71 4.76 2.90; C 4.19 5.14 2.98; N 4.50 6.51 2.50; C 3.56 7.51 3.04; C 5.85 6.84 3.00; C -2.72 11.72 3.17; N -1.86 10.79 2.42; C -0.46 11.10 2.77; C -2.12 9.37 2.81; C -3.60 9.01 2.96; N -3.97 7.66 2.48; C -3.04 6.63 2.98; C -5.31 7.36 3.02; C 7.73 0.54 3.07; N 8.76 1.42 2.49; C 8.48 2.81 2.93; C 10.13 1.08 3.00; C 10.49 -0.41 2.98; N 11.84 -0.75 2.42; C 12.90 0.10 3.00; C 12.10 -2.15 2.80"}}, {"copies": 4, "per_nm²": 2.1, "each_further_copy_eV": {"rev-vdW-DF2": -0.73, "r²SCAN+rVV10": -0.77, "optB88-vdW": -1.01, "RPBE": -0.03, "range": "0.98 eV, 154% of their mean size (0.28 eV without RPBE)", "signs": "too near zero to tell"}, "mean_of_all_copies_eV": {"rev-vdW-DF2": -1.26, "r²SCAN+rVV10": -1.34, "optB88-vdW": -1.4, "RPBE": 0.12}, "in_rev-vdW-DF2": {"copies_by_their_bonds": {"N to 1 Al": 3, "N to 1 Al (×2)": 1}, "bonds_to_the_slab_Å": {"N–Al": "2.27 to 2.32"}, "to_the_nearest_other_copy_Å": "3.54 to 3.58", "mean_bader_charge_e": -0.25, "work_function_eV": 2.05, "largest_move_of_a_slab_atom_Å": 0.36, "structure_Å": "C 4.41 6.61 4.44; N 4.44 8.00 4.87; C 3.21 8.69 4.53; C 5.65 8.72 4.47; C 5.83 8.89 2.95; N 6.88 9.85 2.50; C 8.19 9.51 3.10; C 6.54 11.23 2.88; C 1.94 2.66 6.39; N 1.77 2.26 5.00; C 2.88 1.43 4.56; C 1.61 3.44 4.15; C 1.22 3.17 2.69; N -0.10 2.56 2.39; C -1.20 3.26 3.10; C -0.16 1.13 2.78; C -0.50 7.43 3.18; N -1.38 8.38 2.47; C -2.78 8.06 2.84; C -1.13 9.79 2.91; C 0.35 10.18 2.98; N 0.65 11.55 2.48; C -0.29 12.55 3.04; C 2.00 11.90 2.98; C 10.13 2.25 6.03; N 9.92 2.13 4.60; C 10.46 0.87 4.11; C 8.51 2.29 4.25; C 8.28 2.65 2.78; N 8.26 4.10 2.43; C 7.12 4.78 3.09; C 9.51 4.78 2.85"}}], "denser_layers": "With 6 copies DFT's relaxations left no such layer: a copy rose out of contact with the slab (7 starts). So the last row is where the search ended, and a real layer may saturate before or after it.", "whether_the_methods_agree_on_further_copies": {"margin_eV": 0.05, "on_each_member's_sign": {"agree": 1, "disagree": 2, "too_close_to_tell": 1}, "on_each_pair's_order": {"agree": 4, "disagree": 2}}, "run_times": ["a search for a fragment's layers with the learned potential PET-MAD (336 atoms): 14,421 s on 16 vCPUs (Intel Xeon).", "anneals by molecular dynamics, and relaxations with a learned potential, and not DFT, 6 runs (168 to 312 atoms): 103 to 171 s each on one shared H100.", "relaxations with a learned potential, and not DFT, 6 runs (168 to 312 atoms): 2 to 11 s each on one shared H100.", "rev-vdW-DF2 relaxation of a slab in our DFT code, 28 runs (144 to 312 atoms): 128 to 3,804 s each on 16 vCPUs (AMD EPYC, Intel Xeon).", "a run of our DFT code that needed more memory, 3 runs (144 to 192 atoms): 474 to 689 s each on 16 vCPUs (Intel Xeon).", "rev-vdW-DF2 single point on a slab in our DFT code, with a search for lower electronic states, 5 runs (144 to 240 atoms): 261 to 515 s each on 32 vCPUs (AMD EPYC, Intel Xeon).", "r²SCAN+rVV10 single point on a slab in our DFT code, with a search for lower electronic states, 3 runs (144 to 192 atoms): 332 to 383 s each on 16 vCPUs (AMD EPYC, Intel Xeon).", "optB88-vdW single point on a slab in our DFT code, with a search for lower electronic states, 3 runs (144 to 192 atoms): 135 to 301 s each on 16 vCPUs (AMD EPYC, Intel Xeon).", "RPBE single point on a slab in our DFT code, with a search for lower electronic states, 3 runs (144 to 192 atoms): 134 to 268 s each on 16 vCPUs (Intel Xeon).", "rev-vdW-DF2 single point on a slab in our DFT code, with a search for lower electronic states (144 atoms): 91 s on 16 vCPUs (Intel Xeon).", "r²SCAN+rVV10 single point on a slab in our DFT code, with a search for lower electronic states, 2 runs (216 to 240 atoms): 189 to 191 s each on 32 vCPUs (AMD EPYC).", "optB88-vdW single point on a slab in our DFT code, with a search for lower electronic states, 2 runs (216 to 240 atoms): 86 to 90 s each on 32 vCPUs (AMD EPYC).", "RPBE single point on a slab in our DFT code, with a search for lower electronic states, 2 runs (216 to 240 atoms): 67 to 120 s each on 32 vCPUs (AMD EPYC, Intel Xeon)."]}